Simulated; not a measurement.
{"formula": "Hf2Ni5Ir", "space_group": "Pbam", "property": "Mössbauer parameters", "of": {"nucleus": "193Ir"}, "method": {"name": "r²SCAN", "program": "dft", "known_error": "These runs use the DFT code's usual PAW data, as the ground state did."}, "notes": ["The hyperfine field rests on the calculated magnetic order, leaves out its orbital and dipolar parts, which can be as large, and isn't given as a value. It has hardly been tested at this nucleus, and may be several times off.", "Spin–orbit coupling is left out, which can move the gradients at and beside Hf and Ir. In our tests it moved some heavy elements' by next to nothing, and Bi's in Bi₂Se₃ by over half.", "The gradients are those of the magnetic state, whose order, uneven filling of the orbitals or slight distortion can give a site a gradient or an asymmetry that the structure's symmetry forbids."], "caution": "The crystal's structure or ground state is in some doubt; see the notes after the results.", "structure": {"cell": {"a": 5.297, "b": 10.582, "c": 3.746}, "sites": [["Hf", "4g", 0.2542, 0.373, 0], ["Ni", "2b", 0, 0, 0.5], ["Ni", "4g", 0.2475, 0.1269, 0], ["Ni", "4h", 0.0001, 0.7514, 0.5], ["Ir", "2d", 0, 0.5, 0.5]], "relaxed_in": "r²SCAN", "starting_structure": "a guess, made by putting other elements into another crystal's structure, and relaxing or resizing it with learned potentials"}, "values": {"sites": {"Ir": {"isomer_shift_mm_per_s": 1.1, "quadrupole_splitting_mm_per_s": -2.36, "Vzz_1e21_V_per_m2": -15.1, "asymmetry": 0.27, "Vzz_axis": "at 41° to its shortest bond (to Ni)", "contact_hyperfine_field_T": null}}}, "ground_state": {"method": "r²SCAN", "program": "dft", "energy_above_hull_meV_per_atom": 9, "magnetic_order": "ferromagnetic", "kind_of_order_is_decided_in_this_method": false}, "notes_on_the_results": {"notes": ["The parameters are for atoms at rest. Velocities are for the γ ray of 73 keV. The splitting has the sign of eQVzz, for the ground level's tabulated quadrupole moment Q of +751 mb (Stone, IAEA, INDC(NDS)-0833, 2021).", "At Ir the calculation gives a contact hyperfine field of −7.1 T, counted as positive along the crystal's net spin moment.", "By Löwdin's projections in the DFT code, Ir's d orbitals hold 8.10 electrons, and dxy + dx²−y² − (dxz + dyz)/2 − dz² is −0.01, with z along the axis of Vzz. These counts move charge from anions to cations, so they compare only between sites with like neighbours, and to about 0.03 electron. A positive imbalance makes Vzz more positive, but uneven p orbitals, which aren't counted, often outweigh it.", "The isomer shift is against Ir metal, from the density at the nucleus by a straight line that is fitted to the measured shifts of 7 sites. So few sites make the known error itself unsure, and five of them are complex ions, which we calculated in salts of our own choice.", "The remaining notes are on the crystal's structure and ground state.", "The magnetic order is undecided, since no order with opposed spins was tried. DFT often gives a metal weak moments that the real one lacks, so this one's may not be real."]}, "run_times": {"this_property": ["r²SCAN single point with electric field gradients (16 atoms, 900 k-points, spin-polarised): 5.9 min on 16 vCPUs (Intel Xeon).", "r²SCAN single point with electric field gradients on a coarser k-mesh as a check (16 atoms, 420 k-points, spin-polarised): 86 s on 16 vCPUs (Intel Xeon).", "r²SCAN single point (16 atoms, 420 k-points, spin-polarised): 3.9 min on 16 vCPUs (Intel Xeon).", "Together these used 3.0 vCPU-hours."]}}